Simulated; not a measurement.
{"formula": "CsAg2IrCl8", "space_group": "P-1", "property": "plasma frequency and Fermi velocity", "method": {"name": "r²SCAN+rVV10", "program": "The DFT code and BoltzTraP2 26.3.1", "known_error": "In our tests on 28 metals, its plasma frequencies missed the measured ones by 13% in the median and were mostly too high, most of all in the magnets Fe and FeSn, at 1.7 and 2.6 times the measured."}, "notes": ["BoltzTraP2 interpolated the bands from 946 irreducible k-points. The sums over the Fermi surface are at 300 K, without spin–orbit coupling. The plasma frequency is Drude's, unscreened. All electrons are taken to have one mean free path λ, which isn't calculated. Correlations that make electrons heavier are left out.", "These are the figures of the magnetic order that is given, and can change much with that order.", "The remaining notes are on the crystal's structure and ground state.", "Without a U, r²SCAN+rVV10 can turn an insulating oxide or halide with moments into a metal.", "The magnetic orders were compared without spin–orbit coupling, which is strong on Ir, and can change which is lowest.", "r²SCAN+rVV10 can give a metal moments that are too large, or that the real one lacks, and can choose the wrong order."], "caution": "The crystal's structure or ground state is in some doubt; see the notes after the results.", "structure": {"cell": {"a": 6.304, "b": 6.52, "c": 8.004, "alpha": 75.8, "beta": 84.73, "gamma": 90.98}, "sites": [["Cs", "1a", 0, 0, 0], ["Ag", "2i", 0.4434, 0.5031, 0.2195], ["Ir", "1g", 0, 0.5, 0.5], ["Cl", "2i", 0.0872, 0.5361, 0.7698], ["Cl", "2i", 0.254, 0.7662, 0.3666], ["Cl", "2i", 0.2624, 0.2542, 0.4992], ["Cl", "2i", 0.4906, 0.2205, 0.0612]], "relaxed_in": "r²SCAN+rVV10", "starting_structure": "a calculated one from the Alexandria database"}, "values": {"plasma_frequency_eV": 1.11, "rms_fermi_velocity_1e5_m_per_s": 1.82, "resistivity_times_mean_free_path_1e-16_ohm_m2": 76.0, "lowest_plasma_frequency_eV": 0.57, "highest_plasma_frequency_eV": 1.55, "resistivity_times_mean_free_path_along_best_axis_1e-16_ohm_m2": 39.5, "resistivity_times_mean_free_path_along_worst_axis_1e-16_ohm_m2": 266, "spin_polarisation_of_current_percent": -99}, "ground_state": {"method": "r²SCAN+rVV10", "program": "dft", "energy_above_hull_meV_per_atom": 45, "magnetic_order": "ferromagnetic", "kind_of_order_is_decided_in_this_method": false}, "notes_on_the_results": {"notes": ["The plasma frequency is 1.55 eV at 20° from [1−1−1], 0.97 at 15° from [111] and 0.57 at 7° from [01−1], with a root mean square of 1.11.", "The resistivity times λ is 39.5 × 10⁻¹⁶ Ω m² at 19° from [1−1−1], 96.1 at 16° from [111] and 266 at 7° from [01−1], with a harmonic mean of 76.0.", "The mean plasma frequency is 0.06 eV for the majority spin and 1.10 eV for the minority spin, which add in squares. In these sums the two spins have 0.01 and 0.37 states per eV and atom, with root-mean-square velocities of 0.66 and 1.84 × 10⁵ m/s. With one relaxation time, the current's spin polarisation is 99%, in favour of the minority spin.", "The remaining notes are on the crystal's structure and ground state.", "The magnetic order is undecided, since the lowest states are too close to rank with confidence.", "Spin–orbit coupling takes the ground state's density of states at the Fermi level from 0.41 to 0.51 per eV per atom."]}, "run_times": {"this_property": ["r²SCAN+rVV10 single point with band energies, 6 runs (12 atoms, 288 k-points, spin-polarised): from 32 s (bands at 122 k-points) to 2.0 min (bands at 473 k-points) on 16 vCPUs, summing to 6.4 min.", "BoltzTraP2, band interpolation and Boltzmann transport, 3 runs (12 atoms, 8 bands): from 3 s (122 irreducible k-points) to 5 s (946 irreducible k-points) on 4 vCPUs (AMD EPYC), summing to 11 s.", "Together these used 1.7 vCPU-hours."]}}